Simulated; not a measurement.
{"formula": "SrFeRuAs2", "space_group": "I-4m2", "property": "relaxed structure and formation energy", "method": {"name": "r²SCAN", "program": "dft", "known_error": "On magnetic metals in our tests, it missed measured formation enthalpies by 0.08 eV per atom and volumes by 2% on average. Its competing phases and elements may have used any of our builds. Put on one zero, their energies agreed within 0.13 meV per atom in nine of ten, but about one magnetic run in fifty ended in another state."}, "notes": ["A learned potential took the relaxation's first steps, and DFT finished it. No distortion of lower symmetry was looked for, except any that an order of spins or orbitals brings, so the crystal may be unstable against one.", "The hull is built from a list of measured and predicted phases of these elements, in the same method. Most of those were relaxed by a learned potential and then loosely by DFT, which in a few left the potential's cell as it was.", "In our tests the cohesive energies of 22 transition metals missed by 0.4 eV per atom on average, and a compound carries its elements' errors in proportion.", "The states at the Fermi level are averaged over about 0.1 eV.", "Our list of phases has no other structure of this formula, so none was compared.", "r²SCAN puts the magnetic metals Cr, Fe and Co too low in energy beside many of their compounds, so one that has been made can seem unstable, most of all where that element is among its competing phases. In our tests, the formation energies of CoSb, Co₂P, Zr₂Co, HfCo₂, FeGe, FeSi and Cr₃Si lay about 0.1 to 0.2 eV per atom above measured ones, but those of Pt's alloys with Cr or Fe (CrPt₃, FePt, FePt₃ and Fe₃Pt) lay about as far below.", "r²SCAN can give a metal moments that are too large, or that the real one lacks, and can choose the wrong order."], "values": {"formation_energy_eV_per_atom": -0.647, "energy_above_hull_meV_per_atom": 59, "cohesive_energy_eV_per_atom": 4.35, "band_gap_eV": 0.0, "states_at_fermi_level_per_eV_per_atom": 0.2, "unenhanced_sommerfeld_coefficient_mJ_per_K2_per_mol_of_atoms": 0.47, "density_g_per_cm3": 6.63, "volume_Å3_per_atom": 19.74, "magnetic_order": "antiferromagnetic", "kind_of_order_is_decided_in_this_method": true, "net_moment_μB_per_formula_unit": 0.0, "dimensions_of_bonding": 3, "is_polar": false, "nearest_neighbours_Å": {"Fe–As": 2.43, "Ru–As": 2.43, "Sr–As": 3.31}, "neighbours": {"Sr": "8 As at 3.31 Å [SrAs₈ cube]", "Fe": "4 As at 2.43 Å and 4 Ru at 2.83 Å [FeAs₄ tetrahedron]", "Ru": "4 As at 2.43 Å and 4 Fe at 2.83 Å [RuAs₄ tetrahedron]", "As": "2 Fe at 2.43 Å, 2 Ru at 2.43 Å and 4 Sr at 3.31 Å"}, "shortest_distances_of_other_pairs_Å": {"Sr–Fe": 3.68, "Sr–Ru": 3.68, "Sr–Sr": 4.0, "Fe–Fe": 4.0, "Ru–Ru": 4.0}, "lowest_mixture_of_other_formulas": [{"formula": "SrFe2As2", "space_group": "I4/mmm", "share_of_atoms": 0.5, "formation_energy_eV_per_atom": -0.642, "structure_is_from": "the Materials Project"}, {"formula": "SrRu2As2", "space_group": "I4/mmm", "share_of_atoms": 0.5, "formation_energy_eV_per_atom": -0.769, "structure_is_from": "the Materials Project"}], "energy_above_that_mixture_meV_per_atom": 59}, "structure": {"cell": {"a": 3.999, "c": 12.346}, "sites": [["Sr", "2a", 0, 0, 0], ["Fe", "2c", 0, 0.5, 0.25], ["Ru", "2d", 0, 0.5, 0.75], ["As", "4e", 0, 0, 0.3612]], "relaxed_in": "r²SCAN", "before_relaxation": {"source": "a calculated one from the Open Quantum Materials Database", "space_group": "I-4m2", "cell": {"a": 4.089, "c": 11.504}, "sites": [["Sr", "2a", 0, 0, 0], ["Fe", "2c", 0, 0.5, 0.25], ["Ru", "2d", 0, 0.5, 0.75], ["As", "4e", 0, 0, 0.3573]]}}, "notes_on_the_results": {"notes": ["Through its 8 As, Sr shares faces with 4 Sr, edges with 4 Sr, 4 Fe and 4 Ru, and corners with 8 Fe and 8 Ru. Through its 4 As, Fe shares edges with 4 Sr and 4 Ru, and corners with 8 Sr and 4 Fe (Fe–As–Fe 111°). Through its 4 As, Ru shares edges with 4 Sr and 4 Fe, and corners with 8 Sr and 4 Ru (Ru–As–Ru 111°).", "The formation energy is relative to fcc Sr (ferromagnetic in r²SCAN, unlike the real metal; the moments lower that metal by about 8 meV per Sr atom), ferromagnetic bcc Fe, hcp Ru and black As (not its usual form).", "It has no gap, as the valence and conduction bands overlap, by at least 0.37 eV."]}, "run_times": {"relaxation_and_ground_state": ["The learned potential PET-OMat, first guess at the structure, which DFT may not use (5 atoms): 10 s on 4 vCPUs (AMD EPYC).", "r²SCAN single point, 7 runs (5 atoms, spin-polarised): from 20 s (100 k-points) to 54 s (400 k-points, light settings) on 4 vCPUs (AMD EPYC), summing to 4.7 min.", "r²SCAN relaxation, 4 runs (5 atoms, 400 k-points): from 12 s (2 steps) to 36 s (spin-polarised, 10 steps) on 4 vCPUs (AMD EPYC), summing to 84 s.", "r²SCAN relaxation, 4 runs (spin-polarised): from 15 s (10 atoms, 200 k-points, 2 steps) to 23 s (10 atoms, 200 k-points, 7 steps) on 16 vCPUs (AMD EPYC), summing to 76 s.", "r²SCAN single point, 12 runs: from 7 s (5 atoms, 400 k-points, light settings) to 31 s (10 atoms, 200 k-points, spin-polarised, light settings) on 4 vCPUs (AMD EPYC), summing to 4.0 min.", "r²SCAN single point, 4 runs (10 atoms, spin-polarised): from 20 s to 26 s (both of those: 288 k-points, light settings) on 16 vCPUs (AMD EPYC), summing to 88 s.", "r²SCAN single point with band energies, 4 runs (10 atoms, 504 k-points, spin-polarised): from 20 s (bands at 15 k-points) to 73 s (bands at 592 k-points) on 16 vCPUs (AMD EPYC), summing to 2.6 min.", "Together these used 2.1 vCPU-hours."]}}